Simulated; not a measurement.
{"formula": "NaPO3", "space_group": "P2_1/c", "property": "electric field gradients and quadrupole couplings", "method": {"name": "r²SCAN", "program": "dft", "known_error": "In our tests on 74 crystals, 83 quadrupole couplings of various elements lay typically 10% from the measured ones, and within 25% four times in five, though small ones can be far off."}, "notes": ["The gradients are for atoms at rest. Vzz is the tensor's principal value of largest size. A coupling is the size of eQVzz/h, for the isotope's tabulated quadrupole moment Q (Stone, IAEA, INDC(NDS)-0833, 2021). A site's number counts its element's sites in the structure's order.", "The remaining notes are on the crystal's structure and ground state.", "A real form can lie above another if it is made at high pressure or temperature. DFT can also misrank two forms, as r²SCAN puts rutile above anatase, and hcp Co above bcc.", "The gap in r²SCAN is typically 20 to 30% too narrow, by our tests."], "caution": "The crystal's structure or ground state is in some doubt; see the notes after the results.", "structure": {"cell": {"a": 7.624, "b": 5.978, "c": 13.127, "beta": 121.14}, "sites": [["Na", "4e", 0.1964, 0.07, 0.3041], ["Na", "4e", 0.1882, 0.6721, 0.5014], ["P", "4e", 0.2776, 0.1561, 0.596], ["P", "4e", 0.3418, 0.575, 0.311], ["O", "4e", 0.1543, 0.6479, 0.3105], ["O", "4e", 0.1805, 0.1446, 0.1157], ["O", "4e", 0.1911, 0.0636, 0.4746], ["O", "4e", 0.2858, 0.5536, 0.1748], ["O", "4e", 0.4549, 0.1273, 0.8784], ["O", "4e", 0.4812, 0.7026, 0.8492]], "relaxed_in": "r²SCAN", "starting_structure": "a measured one from the Crystallography Open Database"}, "values": {"sites": {"Na1": {"Vzz_1e21_V_per_m2": 0.96, "asymmetry": 0.7, "Vzz_axis": "at 85° to its shortest bond (to O)", "isotope": "23Na", "quadrupole_coupling_size_MHz": 2.41, "highest_NQR_line_MHz": 1.3}, "Na2": {"Vzz_1e21_V_per_m2": 0.95, "asymmetry": 0.54, "Vzz_axis": "at 78° to its shortest bond (to O)", "isotope": "23Na", "quadrupole_coupling_size_MHz": 2.4, "highest_NQR_line_MHz": 1.26}, "P1": {"Vzz_1e21_V_per_m2": -8.21, "asymmetry": 0.5}, "P2": {"Vzz_1e21_V_per_m2": -8.28, "asymmetry": 0.5}, "O1": {"Vzz_1e21_V_per_m2": 7.86, "asymmetry": 0.04, "isotope": "17O", "quadrupole_coupling_size_MHz": 4.87, "highest_NQR_line_MHz": 1.46}, "O2": {"Vzz_1e21_V_per_m2": 7.88, "asymmetry": 0.15, "isotope": "17O", "quadrupole_coupling_size_MHz": 4.88, "highest_NQR_line_MHz": 1.46}, "O3": {"Vzz_1e21_V_per_m2": 7.77, "asymmetry": 0.11, "isotope": "17O", "quadrupole_coupling_size_MHz": 4.81, "highest_NQR_line_MHz": 1.44}, "O4": {"Vzz_1e21_V_per_m2": 13.3, "asymmetry": 0.43, "isotope": "17O", "quadrupole_coupling_size_MHz": 8.21, "highest_NQR_line_MHz": 2.38}, "O5": {"Vzz_1e21_V_per_m2": 7.66, "asymmetry": 0.35, "isotope": "17O", "quadrupole_coupling_size_MHz": 4.74, "highest_NQR_line_MHz": 1.39}, "O6": {"Vzz_1e21_V_per_m2": 13.3, "asymmetry": 0.43, "isotope": "17O", "quadrupole_coupling_size_MHz": 8.23, "highest_NQR_line_MHz": 2.39}}}, "ground_state": {"method": "r²SCAN", "program": "dft", "energy_above_hull_meV_per_atom": 7, "magnetic_order": "none"}, "notes_on_the_results": {"notes": ["The remaining notes are on the crystal's structure and ground state.", "The crystal lies 7 meV per atom above another structure of this formula, one from the Materials Project in space group P-1."]}, "run_times": {"this_property": ["r²SCAN single point with electric field gradients (40 atoms, 80 k-points): 18 s on 16 vCPUs (Intel Xeon)."]}}